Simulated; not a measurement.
{"formula": "AuAlCr4S8", "space_group": "F-43m", "property": "infrared spectrum", "method": {"name": "r²SCAN, from the harmonic vibrations at Γ and the Born charges, with those charges from Berry phases, and with the electronic permittivity in HSE06", "program": "dft", "known_error": "In our tests of r²SCAN on 200 measured infrared and Raman lines of 41 crystals, half of the frequencies were within 1.6% and nine in ten within 7%, soft ones worst, but no intensity was compared with a measurement; none of those tests was on a magnet."}, "notes": ["In our tests HSE06's electronic permittivity was 5% below the measured one in MnO, and 7 to 25% below PBEsol+U's in four oxides.", "By symmetry, the optical modes are 3A1 + 3E, seen in Raman spectra alone; 7T2, seen in both Raman and infrared spectra; and 3T1, seen in neither.", "Only a few kinds of bond are examined in naming a mode's motion, so it may also stretch others.", "The magnetic order has less symmetry than the atoms, and the modes are averaged over its domains, so any splitting that it causes is left out.", "The lines are at their harmonic, transverse frequencies. Stability away from Γ wasn't calculated. Intensities are areas, averaged over directions and for a mole of the formula as it's written. A relative one has the largest as 100, and is null where symmetry forbids the line. Only the main shares of the kinetic energy are given.", "The values leave out spin–orbit coupling.", "The remaining notes are on the crystal's structure and ground state.", "r²SCAN can choose the wrong magnetic order, or give one to a crystal that really has none."], "caution": "The crystal's structure or ground state is in some doubt; see the notes after the results.", "values": {"infrared_active_lines": 7, "strongest_line_cm-1": 402, "its_intensity_km_per_mol": 2184, "total_intensity_km_per_mol": 4244, "highest_polar_longitudinal_frequency_cm-1": 428, "lines": [{"frequency_cm-1": 66, "symmetry": "T2", "relative_intensity": 0, "raman_active": true, "kinetic_energy": "Au 68%, S 17%"}, {"frequency_cm-1": 135, "symmetry": "T1", "relative_intensity": null, "raman_active": false, "kinetic_energy": "Cr 60%, S 40%"}, {"frequency_cm-1": 171, "symmetry": "T2", "relative_intensity": 0, "raman_active": true, "kinetic_energy": "S 40%, Cr 33%, Al 26%"}, {"frequency_cm-1": 199, "symmetry": "E", "relative_intensity": null, "raman_active": true, "kinetic_energy": "Cr 79%, S 21%"}, {"frequency_cm-1": 230, "symmetry": "T1", "relative_intensity": null, "raman_active": false, "kinetic_energy": "S 97%", "motion": "stretches Cr–S"}, {"frequency_cm-1": 243, "symmetry": "T2", "relative_intensity": 6, "raman_active": true, "kinetic_energy": "S 61%, Cr 31%"}, {"frequency_cm-1": 245, "symmetry": "E", "relative_intensity": null, "raman_active": true, "kinetic_energy": "S 100%"}, {"frequency_cm-1": 291, "symmetry": "A1", "relative_intensity": null, "raman_active": true, "kinetic_energy": "Cr 88%"}, {"frequency_cm-1": 301, "symmetry": "T2", "relative_intensity": 32, "raman_active": true, "kinetic_energy": "S 70%, Cr 22%", "motion": "stretches Cr–S"}, {"frequency_cm-1": 313, "symmetry": "T1", "relative_intensity": null, "raman_active": false, "kinetic_energy": "S 63%, Cr 37%", "motion": "stretches Cr–S"}, {"frequency_cm-1": 315, "symmetry": "E", "relative_intensity": null, "raman_active": true, "kinetic_energy": "S 79%, Cr 21%", "motion": "stretches Cr–S"}, {"frequency_cm-1": 337, "symmetry": "T2", "relative_intensity": 54, "raman_active": true, "kinetic_energy": "S 57%, Cr 40%", "motion": "stretches Cr–S"}, {"frequency_cm-1": 376, "symmetry": "A1", "relative_intensity": null, "raman_active": true, "kinetic_energy": "S 94%", "motion": "stretches Cr–S"}, {"frequency_cm-1": 379, "symmetry": "T2", "relative_intensity": 2, "raman_active": true, "kinetic_energy": "S 71%, Cr 29%", "motion": "stretches Cr–S"}, {"frequency_cm-1": 402, "symmetry": "T2", "relative_intensity": 100, "raman_active": true, "kinetic_energy": "Al 52%, S 47%", "motion": "stretches Al–S"}, {"frequency_cm-1": 410, "symmetry": "A1", "relative_intensity": null, "raman_active": true, "kinetic_energy": "S 94%", "motion": "stretches Cr–S"}]}, "structure": {"cell": {"a": 10.063}, "sites": [["Au", "4a", 0, 0, 0], ["Al", "4c", 0.25, 0.25, 0.25], ["Cr", "16e", 0.6276, 0.6276, 0.6276], ["S", "16e", 0.3817, 0.3817, 0.3817], ["S", "16e", 0.8614, 0.8614, 0.8614]], "relaxed_in": "r²SCAN", "starting_structure": "a guess, made by putting other elements into another crystal's structure, and relaxing or resizing it with learned potentials"}, "ground_state": {"method": "r²SCAN", "program": "dft", "energy_above_hull_meV_per_atom": 12, "magnetic_order": "antiferromagnetic"}, "notes_on_the_results": {"notes": ["The Born charges, as means over directions and each element's atoms, are 0.83 for Au, 3.13 for Al, 2.17 for Cr and −1.58 for S. A line's dipole needn't follow from the mean Born charges, since their principal values run from 1.68 to 3.15 for Cr and from −2.39 to −0.75 for S. A flat surface's strongest phonon polariton, at which the permittivity is −1, lies at 425 cm⁻¹.", "The remaining notes are on the crystal's structure and ground state.", "In its magnetic order, a distortion strains the crystal by up to 0.3%, which is averaged out in the structure that is given.", "Without a U, the gap in r²SCAN of a compound with moments on an open d shell can be several times too narrow."]}, "run_times": {"this_property": ["r²SCAN finite-difference Γ-point phonons with their ground state (28 atoms, 75 k-points, spin-polarised): 23 min on 16 vCPUs (Intel Xeon).", "r²SCAN single point with Berry-phase polarisation, 17 runs (28 atoms, 144 k-points, spin-polarised): 50 s to 2.9 min each on 16 vCPUs, summing to 33 min.", "HSE06 single point (28 atoms, 3×3×3 k-mesh, spin-polarised): 2.9 min on 16 vCPUs (Intel Xeon).", "HSE06 DFPT permittivity and Born charges with their ground state (28 atoms, 3×3×3 k-mesh, further k-points of its own for the field's response, spin-polarised): 49 min on 32 vCPUs (Intel Xeon).", "Together these used 42 vCPU-hours."]}}